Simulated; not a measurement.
{"material": "amorphous Fe₄₈P₂₁Co₁₇B₁₄", "nominal_atomic_percent": {"B": 14.0, "Co": 17.0, "Fe": 48.0, "P": 21.0}, "how_its_cells_were_made": "The learned potential PET-OMat-S 1.0 cooled 4 melts of about 100 atoms (starting temperature 2400 to 2500 K) at 66 to 70 K/ps, with its pressure corrected to DFT's, to 45% of their starting temperature, and then to 300 K in a few ps. VASP, in r²SCAN at one k-point, with collinear spin from a ferromagnetic start, then relaxed each glass's atoms and volume at 0 K. So fast a quench leaves more disorder than a real glass has, and the composition may really crystallise or unmix.", "cell": "Number 3 of 4. One cell's values scatter about the glass's.", "atoms_in_the_cell": {"B": 14, "Co": 17, "Fe": 48, "P": 21}, "structure": {"method": "A learned potential's quench, relaxed in r²SCAN by VASP.", "cubic_cell_side_angstrom": 10.224, "positions_angstrom": {"B": [[3.04, 8.18, 0.3], [6.84, 4.82, 0.09], [8.35, 0.81, 9.62], [1.36, 8.06, 0.84], [3.68, 9.04, 4.16], [8.89, 10.07, 6.81], [4.97, 7.87, 4.43], [0.7, 2.32, 2.36], [0.77, 9.65, 1.46], [8.73, 8.3, 6.64], [4.43, 7.22, 0.23], [3.81, 5.48, 5.23], [0.18, 0.54, 6.23], [2.53, 9.27, 1.48]], "Co": [[2.92, 7.31, 4.87], [2.58, 3.08, 3.05], [7.66, 1.35, 7.71], [5.56, 6.01, 3.92], [9.83, 0.43, 2.8], [9.95, 5.64, 3.19], [6.82, 3.5, 1.54], [8.01, 5.87, 1.52], [8.7, 4.85, 7.52], [4.28, 1.67, 6.48], [7.35, 6.97, 7.12], [3.46, 5.54, 3.05], [4.51, 6.05, 8.86], [2.01, 9.65, 5.65], [5.45, 5.83, 1.21], [2.11, 0.93, 2.04], [2.53, 5.7, 6.99]], "Fe": [[0.06, 1.25, 0.48], [4.05, 0.02, 0.38], [4.45, 9.19, 6.17], [9.94, 8.9, 10.02], [7.79, 3.08, 9.38], [4.95, 1.84, 2.52], [9.71, 9.15, 5.01], [1.81, 9.9, 9.68], [7.04, 6.58, 9.4], [6.95, 3.4, 4.11], [9.28, 6.6, 5.56], [6.37, 4.66, 8.16], [9.52, 3.85, 1.32], [0.44, 8.88, 7.41], [9.21, 4.18, 5.1], [1.65, 7.3, 9.02], [1.75, 4.88, 4.71], [8.58, 1.3, 5.17], [7.18, 7.73, 4.84], [1.72, 9.13, 3.38], [4.98, 3.76, 10.02], [0.25, 6.25, 0.73], [4.3, 4.12, 7.0], [6.9, 9.64, 6.26], [5.97, 8.58, 0.1], [6.65, 7.8, 2.47], [3.44, 2.27, 8.94], [6.73, 5.16, 5.79], [7.33, 1.32, 2.99], [4.52, 3.58, 4.66], [0.75, 4.87, 8.86], [6.2, 1.36, 0.03], [4.91, 6.75, 6.46], [9.96, 0.72, 8.4], [2.76, 5.99, 0.64], [0.92, 1.48, 4.47], [4.15, 7.93, 2.3], [3.38, 0.9, 4.23], [7.98, 9.9, 1.15], [1.62, 3.3, 0.68], [8.0, 9.16, 8.58], [9.93, 2.68, 6.98], [9.46, 7.03, 8.41], [9.73, 8.07, 2.32], [5.66, 9.74, 3.95], [5.52, 0.19, 8.26], [1.81, 1.42, 7.05], [3.87, 8.48, 8.69]], "P": [[9.3, 2.75, 3.43], [8.03, 9.5, 3.57], [5.66, 2.43, 8.1], [5.75, 10.01, 1.8], [8.28, 1.93, 1.1], [3.32, 0.22, 7.98], [7.83, 5.8, 3.74], [5.69, 1.52, 4.8], [2.54, 7.88, 7.01], [8.18, 7.81, 0.52], [5.88, 8.17, 8.04], [0.76, 7.26, 4.22], [3.52, 2.13, 0.89], [5.05, 4.14, 2.58], [2.95, 4.59, 8.93], [7.71, 3.17, 6.48], [0.44, 5.15, 6.64], [8.84, 5.11, 9.7], [2.54, 2.83, 5.45], [1.06, 2.49, 8.89], [1.52, 4.91, 2.26]]}}, "density": {"method": "The volume that VASP's r²SCAN gave after the learned potential's quench.", "known_error": "Against 31 measured amorphous metals it was 3% high on average, and its root-mean-square error in a change was 9%.", "g_per_cm3": 6.97}}